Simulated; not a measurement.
{"film": "amorphous In–Ga–Zn oxide (In:Ga:Zn = 4:2:3)", "defect": "one added H", "series": "Added H atoms in amorphous In–Ga–Zn oxide (In:Ga:Zn = 4:2:3), from site to site", "method": "Plane-wave PAW DFT in our DFT code, at the one k-point (¼, ¼, ¼) and at the film's own fixed lattice. r²SCAN found the structures, with the middle of a smooth cutoff at 330 eV in the searches and then at 540 eV. HSE06, DD-PBE0 and HISS are single points at those structures, at 510 eV. DD-PBE0 has 1/ε∞ = 0.267 of exact exchange, by the film's calculated ε∞, and HISS is a double range-separated hybrid. An even number of electrons was relaxed without spin, and then tested for a lower magnetic state in r²SCAN, but in the hybrids only at saddles with a narrow gap. \"HSE06, relaxed\" is no single point, but has each structure converged again in HSE06. At each charge DFT relaxed starting structures about the site, and for a full shell that stayed there a learned potential proposed more. The lowest form at the site was taken, which needn't be the lowest in the cell. Where hops were searched, it then settled, step by step, into any lower minimum that it reaches with its electrons kept, either over less than 0.2 eV or, if that minimum is no hop away, by a way no higher than its lowest hop. Values are for the settled form unless they say otherwise. H was searched throughout one sphere, of radius 3.5 Å about an O, so its forms lie at different places. At +1 it's a hydroxyl. At −1 it was searched as H⁻ on metal, and separately as a hydroxyl beside two electrons that metals trap within 4.2 Å of the H, and a level takes the lower of those in each method unless it says otherwise. That second search mostly began by drawing two metals together as the O between them made way. It had no learned potential, hops or settling, so how fast its form arises is unknown, and charge 0 wasn't started from it. A formation energy has the Fermi level at the conduction edge, counts O from ½O₂ and H from ½H₂ at rest, and has Kumagai and Oba's correction for a charge's images. A level (q/q′) is the Fermi level at which those charges tie. Levels are counted from the same method's conduction edge in the perfect cell, with its atoms at rest, so a negative one is in the gap and a positive one in the band. That edge is at Γ, from a 2×2×2 mesh. Electrons that spread over more than a quarter of the atoms are the band's, and give no value. Atoms' shares and charges, lengths and harmonic wavenumbers are r²SCAN's. A free energy adds the ideal gas and three modes for each atom that comes or goes, and no other change in the film's vibrations or edges. To see whether the glass itself had relaxed, each full shell's form was undone, with any missing O put back in the best of up to 25 holes. A form one hop away wasn't, and may include such a gain. It's the end of one of the lowest few hops, and others may end lower. In, Ga and Zn count as bonded to O within 2.65, 2.35 and 2.5 Å, and to H within 2.45, 2.2 and 2.25. A bond to O is broken or made if it passes that by 0.15 Å on both sides. Coordinates are in Å from the O, the vacant site, the H or the middle of two H.", "film's_making": "The film is modelled by 6 cubic, periodic and stoichiometric cells of 168 atoms, with no surface and no hydrogen of their own. A learned potential cooled each from a melt, at 10 K/ps from 1,900 to 700 K, at no pressure. 2 more of this film's cells were dropped for beginning to crystallise. r²SCAN relaxed the cells to zero pressure, though a cube keeps a shear stress of about 1 GPa, and aged them: it put a vacancy (neutral, and +2) or a proton at each O, or a hydride beside each metal atom, relaxed, undid that and relaxed again, and kept any form that was over 0.04 eV lower with no O–O or metal–metal bond. A wider search can still find lower ones. A sputtered or ALD film isn't made so, and its structure may differ.", "known_errors": "At 34 sites r²SCAN's search was repeated with twice the effort and another seed. Of their 60 forms, 49 kept their energy within 0.05 eV. Seven came out lower, by up to 0.4 eV (about 30% of r²SCAN's gap), and four higher, by up to 0.75. Forms in five compositions were relaxed again in cells eight times as large, in r²SCAN at the lower cutoff and with no new search. Some bare vacancies then gave their electrons to the band, and fell by 0.4 to 1.5 eV (30% of r²SCAN's gap or more), so the small cell can hold forms that a film wouldn't. They were all three neutral ones whose filled level lay within 0.3 eV of the conduction edge, three of 13 from there to 0.7, and seven of nine at +1 within 0.6, but none of 13 deeper forms. With electrons kept at the defect, 39 levels moved by 0.05 eV (root mean square; 4% of that gap), and 81 formation energies by 0.06, but 20 others, in which more than five atoms move over 0.5 Å, by 0.18 (15%). At the same structures, 16 r²SCAN levels differed in VASP by 0.04 eV, and 40 formation energies by 0.07 (root mean squares; 3 and 5% of the gap). From each method's conduction edge, 29 levels lay on average 0.57 eV higher in r²SCAN than in the RPA with G₀W₀'s edge, and 0.40 higher in HSE06 (19 and 14% of G₀W₀'s gap). DD-PBE0's and HISS's differed from the RPA's by 2 and 5% of it (root mean squares), though their gaps are 17% wider. Those tests were made before the hydroxyl was searched at −1. With about twice the starts its energy stayed within 0.05 eV at 17 of 24 sites, fell at six, by up to 0.3 eV (about 25% of r²SCAN's gap), and rose at one, by 0.4. A site then also starts from the whole cell's other minima, which lowered about one in eight, by a median of 0.3 eV and up to 1.2. Others may be missed by as much. In cells eight times as large, 20 forms with two electrons trapped beside one H were relaxed again too. Five of the nine whose filled level lay over r²SCAN's conduction edge or within 0.3 eV of it gave them to the band, but none of 11 deeper ones. With their electrons kept, their levels moved by 0.05 eV (root mean square; 3% of r²SCAN's gap). With the hydroxyl, 13 r²SCAN levels differed in VASP by 0.02 eV (2% of the gap), and 11 lay on average 0.57 eV over the RPA's, HSE06's 0.36 over, DD-PBE0's 0.04 under and HISS's 0.06 over (19, 12, 1 and 2% of G₀W₀'s gap). The correction for images puts its whole charge at the H, which by a model of two point charges lowers its level by about 0.02 eV.", "lab_check": "We found no measured thermodynamic level or formation energy of this defect in an amorphous film, so those and their trends with composition are unchecked. r²SCAN and HSE06 make H a shallow donor in crystalline ZnO, In₂O₃ and β-Ga₂O₃, as H or muonium is observed to be, while DD-PBE0 and HISS put its (+1/−1) level 0.3 eV under β-Ga₂O₃'s conduction edge. In dense amorphous InGaZnO₄ each method makes the lowest H⁺ stabler than the lowest H⁻ up to the conduction edge, in all eight cells, and in HSE06 no neutral atom was stable at any of 58 sites, as measured carriers and muons imply. A hydroxyl beside two trapped electrons, which was searched after that check, is stabler than the cell's lowest H⁺ at the edge in one of them in DD-PBE0 and HISS, and in none in r²SCAN or HSE06. With no bar set, H⁻'s filled level there (at the 50 or so sites where it stood out from the valence band) was on average 27% shallower in HSE06 than a measured state that grows with H but may be OH's, and 3 to 6% deeper in HISS and DD-PBE0. Five of hydrogen's harmonic wavenumbers in crystalline ZnO and In₂O₃ were 5.3% from measured ones in r²SCAN (root mean square, with the stretches' anharmonicity taken out), which just misses our bar of 5%. HSE06's gap of amorphous InGaZnO₄ is 21% under measured ones, and DD-PBE0's and HISS's are 8 to 9% over.", "cell": {"atoms": "In32 Ga16 Zn24 O96", "side_Å": 13.0, "film's_density_g/cm³": 6.04}, "site": "cell 3, site 123, an O that was chosen at random, apart from its cell's others, but its defect then led to a lower form of the cell, in which it needn't be a typical one", "cell's_gap_eV": {"r²SCAN": 1.17, "HSE06": 2.25, "DD-PBE0": 3.11, "HISS": 3.12, "HSE06, relaxed": 2.32}, "calculated_static_permittivity_in_the_correction": 13.1, "charges": [{"charge": "+1", "starting_structures": "55, of which 10 went to another place or bonding", "hydrogen_is": "a hydroxyl", "hydrogen": [{"nearest_O_Å": 1.01, "next_O_Å": 1.5, "between_those_O_Å": 2.49, "nearest_O's_metals": "In at 2.08 Å (6 O), In at 2.18 Å (5 O), Zn at 2.27 Å (5 O)", "Bader_charge_e": 0.64}], "from_the_chosen_site_Å": 3.21, "film's_change": {"furthest_move": "Zn by 1.19 Å", "move_over_0.5_Å": "1 Zn", "bonds_broken": "1 Zn–O", "bonds_made": "3 Zn–O"}, "atoms_within_3.5_Å_xyz": "H 0.00 0.00 0.00; O -0.27 0.53 -0.82; O 0.71 -0.93 0.94; Zn -0.83 -0.31 2.29; Zn -1.24 -1.35 -1.68; In 1.47 1.45 -1.47; O -2.20 0.66 1.29; Ga 2.21 -0.12 1.67; Ga 0.22 -2.67 0.76; O 2.36 -0.76 -1.63; O 0.69 0.83 2.79; In -2.02 1.61 -1.54; O -1.30 -2.70 -0.33; O 2.62 1.40 0.60; O -2.88 -0.30 -1.50; O -0.19 -1.25 -3.22; Zn -3.43 -0.50 0.37; O -0.91 -2.51 2.27", "H's_wavenumbers_cm⁻¹": [2817, 1204, 867], "of_which_the_images'_correction_in_r²SCAN_eV": 0.1, "to_add_for_a_free_energy_eV": {"for its H, against 0.05 bar of H₂": {"100 °C": 0.42, "250 °C": 0.55}}}, {"charge": "0", "searched_without": "any start from the hydroxyl beside trapped electrons, which with one electron may be a form too, and the lowest", "starting_structures": "2, of which 1 trapped their charge elsewhere in the film and 1 gave electrons to the conduction band", "no_form": "r²SCAN found none here, and the hybrids weren't tried."}, {"charge": "−1", "searched_as": "H⁻ on metal", "starting_structures": "45, of which 12 went to another place or bonding and 9 gave electrons to the conduction band", "hydrogen_is": "H on metal", "hydrogen": [{"nearest_O_Å": 2.384, "its_metals": "In at 1.74 Å (4 O), In at 2.38 Å (6 O)", "Bader_charge_e": -0.39}], "from_the_chosen_site_Å": 2.59, "film's_change": {"furthest_move": "O by 0.37 Å"}, "atoms_within_3.5_Å_xyz": "H 0.00 0.00 0.00; In 0.11 0.38 1.70; In 2.13 -0.47 -0.94; O 0.79 0.92 -2.05; O 2.50 0.94 0.54; O -0.64 -1.63 2.18; O 0.96 -1.79 -2.03; O -2.09 1.00 1.86; In -1.05 1.93 -2.24; O 2.08 -2.43 0.41; Zn 1.23 -2.29 2.11; O 1.86 -0.45 2.78", "H's_wavenumbers_cm⁻¹": [1725, 713, 455], "highest_filled_Kohn–Sham_level_with_over_8%_on_H,_where_near_or_over_the_valence_edge_eV": {"HSE06": -2.04, "DD-PBE0": -2.89, "HISS": -2.87, "HSE06, relaxed": -2.09}, "of_which_the_images'_correction_in_r²SCAN_eV": 0.12, "to_add_for_a_free_energy_eV": {"for its H, against 0.05 bar of H₂": {"100 °C": 0.29, "250 °C": 0.41}}}, {"charge": "−1", "searched_as": "a hydroxyl beside two trapped electrons", "starting_structures": "102, of which 42 gave electrons to the conduction band, 9 went to another place or bonding and 2 trapped their charge elsewhere in the film", "hydrogen_is": "a hydroxyl", "hydrogen": [{"nearest_O_Å": 0.981, "next_O_Å": 2.02, "between_those_O_Å": 2.92, "nearest_O's_metals": "Ga at 1.90 Å (5 O), Zn at 1.96 Å (4 O)", "Bader_charge_e": 0.61}], "trapped_electrons": {"of_the_highest_filled_level": "In with 4 O has 22% (and gains 0.67 e), In with 4 O has 15% (and gains 0.42 e)", "closest_of_those_metals": "In–In at 2.72 Å, against 3.62 in the perfect film"}, "from_the_chosen_site_Å": 2.96, "film's_change": {"furthest_move": "O by 3.24 Å", "move_over_0.5_Å": "4 O and 2 In", "bonds_broken": "7 In–O, 3 Ga–O and 1 Zn–O", "bonds_made": "6 In–O"}, "atoms_within_3.5_Å_xyz": "H 0.00 0.00 0.00; O -0.27 0.93 0.15; O 1.40 -1.46 -0.08; Zn 1.36 1.95 -0.22; Ga -2.14 1.19 0.29; O -2.60 -0.22 -0.96; O -0.51 -1.75 2.14; Zn 1.35 -1.88 1.85; In -1.59 -1.50 -2.34; O -1.21 -2.93 -0.72; Ga -1.29 -0.36 2.97; O -2.61 0.48 1.93; Zn 0.72 -3.23 -0.69; Zn -1.72 -2.77 1.09; O 3.20 1.27 -0.12; O 1.42 2.29 -2.16", "H's_wavenumbers_cm⁻¹": [3448, 1082, 682], "trapped_electrons'_Kohn–Sham_level_eV": {"r²SCAN": -0.28, "HSE06": -0.89, "DD-PBE0": -1.67, "HISS": -1.42, "HSE06, relaxed": -0.97}, "of_which_the_images'_correction_in_r²SCAN_eV": 0.1, "relaxed_at_+1,_in_r²SCAN_at_the_lower_cutoff": {"over_the_form_given_at_+1_eV": 0.25, "film's_furthest_atom_from_its_first_place_Å": 3.16}}], "level_(+1/−1)_from_the_conduction_edge_eV": {"r²SCAN": 0.59, "HSE06": 0.26, "DD-PBE0": -0.13, "HISS": -0.28, "HSE06, relaxed": 0.22}, "that_level_with_each_form_at_−1_eV": {"searched as H⁻ on metal": {"r²SCAN": 0.88, "HSE06": 0.67, "DD-PBE0": 0.29, "HISS": 0.24, "HSE06, relaxed": 0.63}, "searched as a hydroxyl beside two trapped electrons": {"r²SCAN": 0.59, "HSE06": 0.26, "DD-PBE0": -0.13, "HISS": -0.28, "HSE06, relaxed": 0.22}}, "stable_charge_at_the_conduction_edge,_before_any_hop": {"r²SCAN": "+1", "HSE06": "+1", "DD-PBE0": "−1", "HISS": "−1", "HSE06, relaxed": "+1"}, "those_methods_agree_on_it": false, "notes": ["Adding this defect and undoing it lowered the cell by 0.32 eV in r²SCAN, so the search began again from the lower cell, in which the chosen O may have moved, and all values are counted from that.", "In the second form at −1, in r²SCAN, the highest filled level lies over the conduction edge or within 0.3 eV of it, so in a larger cell the band may take its electrons.", "In the second form at −1, the film doesn't go back once the defect is undone, but in r²SCAN stays 1.16 eV over where it began."], "note_on_the_runs": "A run of rough relaxations has up to four, with the time of all and the steps of the longest.", "run_times": ["rough r²SCAN relaxations of a search, in our DFT code, 91 runs (168 to 169 atoms): 47 to 594 s each on 8 vCPUs (AMD EPYC, Intel Xeon).", "relaxations with a learned potential, and not DFT, 6 runs (169 atoms): 6 to 7 s each on one shared H100.", "r²SCAN relaxation and single point, in our DFT code, 7 runs (168 to 169 atoms): 205 to 448 s each on 8 vCPUs (AMD EPYC, Intel Xeon).", "single points in HSE06, DD-PBE0, HISS, with the search for lower states, in our DFT code, 3 runs (168 to 169 atoms): 44 to 57 s each on one H200.", "HSE06 relaxation and single point, in our DFT code, 3 runs (168 to 169 atoms): 23 to 29 s each on one H200.", "r²SCAN force constants by finite differences, in our DFT code, 3 runs (169 atoms): 252 to 575 s each on 8 vCPUs (AMD EPYC).", "the molecule H₂ in each method, in our DFT code (2 atoms): 179 s on 8 vCPUs (AMD EPYC).", "rough r²SCAN relaxations of a search, in our DFT code, 28 runs (168 to 169 atoms): 165 to 2,496 s each on 4 vCPUs (AMD EPYC, Intel Xeon).", "single points in HSE06, DD-PBE0, HISS, with the search for lower states, in our DFT code (169 atoms): 43 s on one H100.", "HSE06 relaxation and single point, in our DFT code (169 atoms): 38 s on one H100.", "single points in r²SCAN, HSE06, DD-PBE0, HISS, with the search for lower states, in our DFT code (168 atoms): 134 s on one H200.", "single points in HSE06, with the search for lower states, in our DFT code (168 atoms): 41 s on one H200."]}